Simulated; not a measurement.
{"formula": "Ni", "space_group": "I4/mmm", "property": "band gap", "method": {"name": "HSE06, without phonons or spin–orbit coupling", "program": "dft", "known_error": "In our tests HSE06 closed several narrow gaps, of up to 0.3 eV, and an optical one of 0.75 eV. A zero can also be false where the real crystal has a lower symmetry."}, "notes": ["The remaining notes are on the crystal's structure and ground state.", "r²SCAN can give a metal moments that are too large, or that the real one lacks, and can choose the wrong order."], "structure": {"cell": {"a": 2.92, "c": 2.491}, "sites": [["Ni", "2a", 0, 0, 0]], "relaxed_in": "r²SCAN", "starting_structure": "a calculated one from the Alexandria database"}, "values": {"band_gap_eV": 0.0}, "measured": ["Measured on Ni (Fm-3m): band gap 0 eV (a metal, no gap)."], "ground_state": {"method": "r²SCAN", "program": "dft", "energy_above_hull_meV_per_atom": 90, "band_gap_eV": 0.0, "magnetic_order": "ferromagnetic"}, "notes_on_the_results": {"notes": ["Neither spin has a gap at the Fermi level in HSE06.", "The remaining notes are on the crystal's structure and ground state.", "The crystal lies 90 meV per atom above another structure of this formula, a measured one (COD 9013024) in space group Fm-3m."]}, "run_times": {"this_property": ["HSE06 single point with band energies (1 atom, 11×11×11 k-mesh, bands at 12 k-points, spin-polarised): 11 s on 16 vCPUs (AMD EPYC).", "HSE06 single point (1 atom, 11×11×11 k-mesh, spin-polarised): 8 s on 16 vCPUs (AMD EPYC).", "Together these used 5.1 vCPU-minutes."]}}